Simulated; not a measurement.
{"molecule": "TaCl4(acac)", "what": "How (acetylacetonato)tetrachlorotantalum ionises, takes up an electron and breaks into ions, in the gas", "formula": "C5H7Cl4O2Ta", "ligands": {"acac": "acetylacetonato"}, "about": "Each species is calculated as one molecule in vacuum, in its lowest form found. Molecules are chosen to fill series, and some have never been made.", "series": ["The ions of TaCl4X, in the gas", "Ions by the loss of Cl from TaCl4X, in the gas", "Ions by the loss of X from TaCl4X, in the gas"], "method": {"program": "PySCF 2.15.1, with density fitting. Our own code converges most of its orbitals, by direct minimisation, moves the atoms, and does some of its sums in a faster order.", "structures": "Relaxed in ωB97X-D3(BJ) and def2-TZVP (def2-SVP on C and H past 12 atoms), with core potentials beyond Kr, and with diffuse s and p functions for an anion. Differences of its forces gave the harmonic vibrations. Hirshfeld's charges and spins rest on spherical, spin-restricted Hartree–Fock atoms in their ground configurations, with fractional fillings.", "search": "A neutral's shapes, conformers and spins were searched with the learned potential OrbMol-v2, and then with DFT. Each ion was relaxed in its likely spins, first in def2-SVP, from the neutral's structure, from forms that the potential proposed and, with up to 8 atoms, from stretched and bent ones. It's the lowest form that any start reached, even if its bonds changed. Other isomers weren't searched for, and may lie lower.", "energies": "Differences of single points on those structures, with all electrons and scalar relativity (X2C), in x2c-TZVPPall with diffuse s, p and d functions (on H, x2c-TZVPall with a diffuse s). Each electronic state is the lowest found in ωB97X-D3(BJ), and the other methods start from it. Open shells are unrestricted, and so is a singlet where that was found to lower it. The main method is ωB97M-V, whose VV10 term is added after convergence, and B2GP-PLYP is a double hybrid. Each species has the spin that is lowest in ωB97M-V, unless all three other functionals put another lower. PBE0, and r²SCAN more so, tend to spread a hole or an extra electron too widely, which makes such ions too stable. An anion counts only if it holds its electron, in ωB97M-V and at its own structure, since the energy of one that doesn't depends on the basis.", "shared_terms": "Every method's value includes the same spin–orbit shift, from two-component X2C with Boettger's screening, in a split-valence basis, with 30% exact and 70% non-collinear Slater exchange, whose spin part is scaled where a transition metal's spin would otherwise change. In tests that scaling itself lowered a state by up to 0.14 eV (2% of an ionisation energy), and which states had it isn't recorded. The shift can also miss much of a degenerate level's lowering, which matters most in small radicals of heavy metals. Adiabatic values and thresholds are for 0 K, with the same unscaled zero-point energies. Vertical ones have none. An affinity is positive where the anion lies below the neutral.", "neutrals_whose_search_was_refined_in_PBE0-D3(BJ)_in_dft": ["TaCl4(acac)", "TaCl3(acac)", "TaCl4", "acac"]}, "checks_against_measurements": ["On 24 measured vertical ionisation energies of transition metals' compounds (d⁰ and d¹⁰ halides and oxides, metallocenes and two carbonyls), ωB97M-V is off by a mean of 0.22 eV (2.3%), which passes the limit of 5% that was set beforehand, as do its trends. It had no case like this one, so this counts as unchecked.", "On 23 measured adiabatic ionisation energies of transition metals' compounds (small oxides, carbonyls, Cp compounds and three monofluorides), ωB97M-V is off by a mean of 0.22 eV (2.9%), which passes the limit of 5% that was set beforehand, as do its trends. It had no case like this one, so this counts as unchecked.", "On 36 measured adiabatic electron affinities of transition metals' compounds (mostly oxides and carbonyls, with only two halides), ωB97M-V is off by a mean of 0.20 eV (9.8%), which passes the limit of 12% that was set beforehand, as do its trends. It had no case like this one, so this counts as unchecked.", "On 14 measured vertical detachment energies (two thirds of them of metal halides' closed-shell anions), ωB97M-V is off by a mean of 0.13 eV (2.7%), but that is too few to judge. It gave no value for 1 more. Its mean signed error is -2.0%, and its largest is 0.22 eV. Its differences between related molecules are 17% off, and 5 of the 5 that are clearly not zero have the right sign. The other methods' mean errors are PBE0-D3(BJ) 11.1% on 14, r²SCAN-D4 15.0% on 14, B2GP-PLYP-D3(BJ) 5.4% on 14, CCSD(T) 1.2% on 14.", "On 16 measured thresholds of dissociative ionisation (of halomethanes, three hydrides and three carbonyls), ωB97M-V is off by a mean of 0.25 eV (2.1%), which passes the limit of 3% that was set beforehand, as do its trends. It had no case like this one, so this counts as unchecked.", "Vertical affinities and the other thresholds have no check of their own."], "check_of_the_search": "120 of these molecules, of up to 25 atoms, were drawn at random and calculated again from other starts, with twice the search. Of 63 main-group ones, 59 kept their ionisation energies and adiabatic affinity within 0.05 eV (about 0.5% of an ionisation energy), and in 1 a value changed by over 0.2 eV or only one search found the ion. Of 57 with a transition metal, 54 kept their ionisation energies and adiabatic affinity within 0.05 eV (about 0.5% of an ionisation energy), and in none a value changed by over 0.2 eV or only one search found the ion.", "check_in_a_second_code": "Psi4 1.11 repeated ωB97M-V's single points for 56 small molecules drawn at random, from its own first guess and with no search for the electronic state. Of 99 adiabatic ionisation energies and affinities, 88 agree within 0.02 eV (about 0.2% of an ionisation energy, or 1% of an affinity), and 9 differ by over 0.1 eV. In 8 of those Psi4's total energies are the higher, as they would be if it stopped in a higher state. The median difference is 0.3 meV. ", "doubts": ["Some of these results are doubtful; see the notes after them."], "ionisation": {"vertical_ionisation_energy": {"eV": {"ωB97M-V": 9.6, "PBE0-D3(BJ)": 9.42, "r²SCAN-D4": 9.23, "B2GP-PLYP-D3(BJ)": 9.61}, "agreement": "They agree on its sign, and span 0.38 eV (4% of ωB97M-V's).", "of_which_eV": {"spin–orbit": 0.0}}, "adiabatic_ionisation_energy": {"eV": {"ωB97M-V": 8.94, "PBE0-D3(BJ)": 8.88, "r²SCAN-D4": 8.84, "B2GP-PLYP-D3(BJ)": 8.98}, "agreement": "They agree on its sign, and span 0.14 eV (2% of ωB97M-V's).", "of_which_eV": {"zero-point": -0.04, "spin–orbit": 0.01}}, "the_ion's_relaxation_from_the_neutral's_structure_in_ωB97M-V_eV": -0.62, "the_orbital_that_is_emptied_in_ωB97M-V": {"percent_on": {"C 2p": 56, "O 2p": 31, "Cl 3p": 8}, "rms_radius_Å": 1.9, "without_that_electron_it_is_a": "doublet"}}, "attachment": {"vertical_electron_affinity": {"eV": {"ωB97M-V": 1.99, "PBE0-D3(BJ)": 2.03, "r²SCAN-D4": 2.04, "B2GP-PLYP-D3(BJ)": 1.84}, "agreement": "They agree on its sign, and span 0.20 eV (10% of ωB97M-V's).", "of_which_eV": {"spin–orbit": 0.02}}, "adiabatic_electron_affinity": {"eV": {"ωB97M-V": 2.24, "PBE0-D3(BJ)": 2.34, "r²SCAN-D4": 2.38, "B2GP-PLYP-D3(BJ)": 2.29}, "agreement": "They agree on its sign, and span 0.14 eV (6% of ωB97M-V's).", "of_which_eV": {"zero-point": 0.07, "spin–orbit": 0.02}}, "anion's_vertical_detachment_energy": {"eV": {"ωB97M-V": 2.55, "PBE0-D3(BJ)": 2.65, "r²SCAN-D4": 2.65, "B2GP-PLYP-D3(BJ)": 2.6}, "agreement": "They agree on its sign, and span 0.10 eV (4% of ωB97M-V's).", "of_which_eV": {"spin–orbit": 0.01}}, "the_ion's_relaxation_from_the_neutral's_structure_in_ωB97M-V_eV": -0.18, "the_extra_electron's_orbital_in_the_relaxed_anion_in_ωB97M-V": {"percent_on": {"C 2p": 48, "Ta 5d": 28, "Cl 3p": 11, "O 2p": 6, "H 1s": 5}, "rms_radius_Å": 2.3, "without_that_electron_it_is_a": "singlet"}}, "breaking": {"a_threshold_is": "The least energy that an electron has to bring, for two parts at rest in their lowest forms. An ion can appear later than that, since no barrier or rate of breaking is calculated, and attachment happens only at the molecule's resonances, which aren't calculated either. A negative threshold means that the step gives out energy. To break a bond into neutrals or an ion pair, an electron usually has to excite the molecule first, which can take several eV more than the energy given. Only the breaks that are listed were calculated, and another, such as one within a ligand or the loss of H2 or HX, may need less.", "breaks": [{"parts": [{"species": "TaCl3(acac)", "name": "(acetylacetonato)trichlorotantalum", "spins": {"TaCl3(acac)": "doublet", "TaCl3(acac)⁺": "singlet", "TaCl3(acac)⁻": "singlet"}, "in_ωB97M-V_eV": {"adiabatic ionisation energy": 6.14, "adiabatic electron affinity": 1.79}}, {"species": "Cl", "name": "chlorine atom", "spins": {"Cl": "doublet", "Cl⁺": "triplet", "Cl⁻": "singlet"}, "in_ωB97M-V_eV": {"adiabatic ionisation energy": 12.99, "adiabatic electron affinity": 3.59}}], "thresholds": [{"bond dissociation energy at 0 K": "TaCl4(acac) → TaCl3(acac) + Cl", "eV": {"ωB97M-V": 3.86, "PBE0-D3(BJ)": 3.64, "r²SCAN-D4": 3.66, "B2GP-PLYP-D3(BJ)": 3.8}, "agreement": "They agree on its sign, and span 0.22 eV (6% of ωB97M-V's).", "of_which_eV": {"zero-point": -0.08, "spin–orbit": -0.08}}, {"dissociative ionisation": "e⁻ + TaCl4(acac) → TaCl3(acac)⁺ + Cl + 2 e⁻", "eV": {"ωB97M-V": 10.0, "PBE0-D3(BJ)": 9.92, "r²SCAN-D4": 9.99, "B2GP-PLYP-D3(BJ)": 9.99}, "agreement": "They agree on its sign, and span 0.08 eV (1% of ωB97M-V's).", "of_which_eV": {"zero-point": -0.03, "spin–orbit": -0.06}, "dissociation_energy_of_TaCl4(acac)⁺_into_these_in_ωB97M-V_eV": 1.06}, {"dissociative ionisation": "e⁻ + TaCl4(acac) → TaCl3(acac) + Cl⁺ + 2 e⁻", "eV": {"ωB97M-V": 16.85, "PBE0-D3(BJ)": 16.61, "r²SCAN-D4": 16.69, "B2GP-PLYP-D3(BJ)": 16.69}, "agreement": "They agree on its sign, and span 0.24 eV (1% of ωB97M-V's).", "of_which_eV": {"zero-point": -0.08, "spin–orbit": -0.06}, "dissociation_energy_of_TaCl4(acac)⁺_into_these_in_ωB97M-V_eV": 7.91}, {"dissociative attachment": "e⁻ + TaCl4(acac) → TaCl3(acac)⁻ + Cl", "eV": {"ωB97M-V": 2.07, "PBE0-D3(BJ)": 2.05, "r²SCAN-D4": 2.16, "B2GP-PLYP-D3(BJ)": 2.36}, "agreement": "They agree on its sign, and span 0.31 eV (15% of ωB97M-V's).", "of_which_eV": {"zero-point": -0.12, "spin–orbit": -0.12}, "dissociation_energy_of_TaCl4(acac)⁻_into_these_in_ωB97M-V_eV": 4.31}, {"dissociative attachment": "e⁻ + TaCl4(acac) → TaCl3(acac) + Cl⁻", "eV": {"ωB97M-V": 0.28, "PBE0-D3(BJ)": 0.12, "r²SCAN-D4": 0.09, "B2GP-PLYP-D3(BJ)": 0.3}, "agreement": "They agree on its sign, and span 0.21 eV (75% of ωB97M-V's).", "of_which_eV": {"zero-point": -0.08, "spin–orbit": -0.04}, "dissociation_energy_of_TaCl4(acac)⁻_into_these_in_ωB97M-V_eV": 2.51}, {"ion pair": "e⁻ + TaCl4(acac) → TaCl3(acac)⁺ + Cl⁻ + e⁻", "eV": {"ωB97M-V": 6.41, "PBE0-D3(BJ)": 6.4, "r²SCAN-D4": 6.42, "B2GP-PLYP-D3(BJ)": 6.48}, "agreement": "They agree on its sign, and span 0.08 eV (1% of ωB97M-V's).", "of_which_eV": {"zero-point": -0.03, "spin–orbit": -0.02}}]}, {"parts": [{"species": "TaCl4", "name": "tantalum tetrachloride", "spins": {"TaCl4": "doublet", "TaCl4⁺": "singlet", "TaCl4⁻": "triplet"}, "in_ωB97M-V_eV": {"adiabatic ionisation energy": 7.26, "adiabatic electron affinity": 1.92}}, {"species": "acac", "name": "the neutral radical of the acetylacetonato ligand", "spins": {"acac": "doublet", "acac⁺": "singlet", "acac⁻": "singlet"}, "in_ωB97M-V_eV": {"adiabatic ionisation energy, to acac⁺ (rearranged)": 8.28, "adiabatic electron affinity": 2.71}, "notes": ["acac⁺ has 1 new O–C contact at a bonding distance (1.54 Å).", "In the search's def2-SVP, the lowest form with the neutral's bonds is a triplet 1.3 eV higher, which may not be a minimum."]}], "thresholds": [{"bond dissociation energy at 0 K": "TaCl4(acac) → TaCl4 + acac", "eV": {"ωB97M-V": 4.25, "PBE0-D3(BJ)": 4.26, "r²SCAN-D4": 4.4, "B2GP-PLYP-D3(BJ)": 4.64}, "agreement": "They agree on its sign, and span 0.39 eV (9% of ωB97M-V's).", "of_which_eV": {"zero-point": -0.13, "spin–orbit": -0.02}}, {"dissociative ionisation": "e⁻ + TaCl4(acac) → TaCl4⁺ + acac + 2 e⁻", "eV": {"ωB97M-V": 11.5, "PBE0-D3(BJ)": 11.4, "r²SCAN-D4": 11.42, "B2GP-PLYP-D3(BJ)": 11.66}, "agreement": "They agree on its sign, and span 0.26 eV (2% of ωB97M-V's).", "of_which_eV": {"zero-point": -0.1, "spin–orbit": 0.0}, "dissociation_energy_of_TaCl4(acac)⁺_into_these_in_ωB97M-V_eV": 2.56}, {"dissociative ionisation": "e⁻ + TaCl4(acac) → TaCl4 + acac⁺ (rearranged) + 2 e⁻", "eV": {"ωB97M-V": 12.53, "PBE0-D3(BJ)": 12.63, "r²SCAN-D4": 12.82, "B2GP-PLYP-D3(BJ)": 12.95}, "agreement": "They agree on its sign, and span 0.42 eV (3% of ωB97M-V's).", "of_which_eV": {"zero-point": -0.1, "spin–orbit": -0.02}, "dissociation_energy_of_TaCl4(acac)⁺_into_these_in_ωB97M-V_eV": 3.59}, {"dissociative attachment": "e⁻ + TaCl4(acac) → TaCl4⁻ + acac", "eV": {"ωB97M-V": 2.32, "PBE0-D3(BJ)": 2.47, "r²SCAN-D4": 2.7, "B2GP-PLYP-D3(BJ)": 2.89}, "agreement": "They agree on its sign, and span 0.57 eV (25% of ωB97M-V's).", "of_which_eV": {"zero-point": -0.16, "spin–orbit": -0.04}, "dissociation_energy_of_TaCl4(acac)⁻_into_these_in_ωB97M-V_eV": 4.56}, {"dissociative attachment": "e⁻ + TaCl4(acac) → TaCl4 + acac⁻", "eV": {"ωB97M-V": 1.53, "PBE0-D3(BJ)": 1.58, "r²SCAN-D4": 1.69, "B2GP-PLYP-D3(BJ)": 1.83}, "agreement": "They agree on its sign, and span 0.30 eV (20% of ωB97M-V's).", "of_which_eV": {"zero-point": -0.12, "spin–orbit": -0.02}, "dissociation_energy_of_TaCl4(acac)⁻_into_these_in_ωB97M-V_eV": 3.77}, {"ion pair": "e⁻ + TaCl4(acac) → TaCl4⁺ + acac⁻ + e⁻", "eV": {"ωB97M-V": 8.79, "PBE0-D3(BJ)": 8.71, "r²SCAN-D4": 8.71, "B2GP-PLYP-D3(BJ)": 8.85}, "agreement": "They agree on its sign, and span 0.14 eV (2% of ωB97M-V's).", "of_which_eV": {"zero-point": -0.09, "spin–orbit": 0.0}}]}], "notes": ["In ωB97M-V the lowest dissociative ionisation here is e⁻ + TaCl4(acac) → TaCl3(acac)⁺ + Cl + 2 e⁻, at 10.00 eV. It's the lowest in the other methods too.", "In ωB97M-V the lowest dissociative attachment here is e⁻ + TaCl4(acac) → TaCl3(acac) + Cl⁻, at 0.28 eV. It's the lowest in the other methods too."]}, "structures": [{"species": "TaCl4(acac)", "spin": "singlet", "in_ωB97X-D3(BJ)": {"parts": [{"part": "Ta", "count": 1, "Hirshfeld_charge_e": 0.62}, {"part": "Cl", "count": 2, "distances_Å": {"Ta–Cl": 2.291}, "Hirshfeld_charge_e": -0.15}, {"part": "Cl", "count": 2, "distances_Å": {"Ta–Cl": 2.332}, "Hirshfeld_charge_e": -0.2}, {"part": "acac", "count": 1, "distances_Å": {"Ta–O": [2.049, 2.049]}, "Hirshfeld_charge_e": 0.08}], "angles_degrees": {"Cl–Ta–Cl": [93, 94, 99, 169], "Cl–Ta–O": [85, 86, 90, 170], "O–Ta–O": [80]}, "zero_point_energy_eV": 3.242, "atoms_Å": "Ta 0.000 0.000 0.000; Cl 2.160 -0.219 -0.731; Cl -0.931 0.951 -1.865; Cl 0.400 2.054 1.030; Cl -0.586 -2.170 -0.646; C 0.715 -1.897 3.886; C -0.122 -1.238 2.833; O 0.515 -0.846 1.793; C -1.502 -1.066 2.992; C -2.293 -0.420 2.035; C -3.763 -0.214 2.238; O -1.822 0.038 0.935; H 1.506 -1.198 4.198; H 1.211 -2.775 3.443; H 0.123 -2.204 4.758; H -1.974 -1.427 3.904; H -3.982 0.863 2.174; H -4.110 -0.609 3.200; H -4.304 -0.707 1.415"}}, {"species": "TaCl4(acac)⁺", "spin": "doublet", "⟨S²⟩_in_ωB97M-V": 0.76, "starts_relaxed": {"by the learned potential": 23, "by DFT": 3}, "in_ωB97X-D3(BJ)": {"parts": [{"part": "Ta", "count": 1, "Hirshfeld_charge_e": 0.62, "Hirshfeld_spin": 0.0}, {"part": "Cl", "count": 2, "distances_Å": {"Ta–Cl": 2.232}, "Hirshfeld_charge_e": -0.03, "Hirshfeld_spin": 0.0}, {"part": "Cl", "count": 2, "distances_Å": {"Ta–Cl": 2.299}, "Hirshfeld_charge_e": -0.12, "Hirshfeld_spin": 0.01}, {"part": "acac", "count": 1, "distances_Å": {"Ta–O": [2.202, 2.203]}, "Hirshfeld_charge_e": 0.68, "Hirshfeld_spin": 0.97}], "angles_degrees": {"Cl–Ta–Cl": [98, 101, 156], "Cl–Ta–O": [80, 91, 168], "O–Ta–O": [77]}, "zero_point_energy_eV": 3.198, "atoms_Å": "Ta 0.000 0.000 0.000; Cl 2.105 -0.275 -0.690; Cl -0.949 0.895 -1.812; Cl 0.314 1.949 1.179; Cl -0.713 -2.163 -0.316; C 0.683 -1.699 4.177; C -0.071 -1.099 3.040; O 0.501 -0.842 1.971; C -1.501 -0.818 3.215; C -2.367 -0.218 2.194; C -3.801 0.017 2.523; O -1.919 0.087 1.079; H 0.622 -1.031 5.052; H 1.731 -1.860 3.897; H 0.216 -2.656 4.465; H -1.953 -1.072 4.178; H -3.874 0.682 3.400; H -4.277 -0.939 2.798; H -4.322 0.464 1.667"}}, {"species": "TaCl4(acac)⁻", "spin": "doublet", "⟨S²⟩_in_ωB97M-V": 0.77, "starts_relaxed": {"by the learned potential": 23, "by DFT": 2}, "in_ωB97X-D3(BJ)": {"parts": [{"part": "Ta", "count": 1, "Hirshfeld_charge_e": 0.58, "Hirshfeld_spin": 0.28}, {"part": "Cl", "count": 2, "distances_Å": {"Ta–Cl": 2.377}, "Hirshfeld_charge_e": -0.29, "Hirshfeld_spin": 0.01}, {"part": "Cl", "count": 2, "distances_Å": {"Ta–Cl": 2.404}, "Hirshfeld_charge_e": -0.3, "Hirshfeld_spin": 0.03}, {"part": "acac", "count": 1, "distances_Å": {"Ta–O": [1.951, 1.951]}, "Hirshfeld_charge_e": -0.39, "Hirshfeld_spin": 0.63}], "angles_degrees": {"Cl–Ta–Cl": [91, 96, 178], "Cl–Ta–O": [89, 90, 174], "O–Ta–O": [84]}, "zero_point_energy_eV": 3.175, "atoms_Å": "Ta 0.000 0.000 0.000; Cl 2.234 -0.136 -0.800; Cl -0.878 1.046 -1.946; Cl 0.448 2.142 0.994; Cl -0.490 -2.173 -0.904; C 0.777 -1.840 3.823; C -0.092 -1.200 2.781; O 0.533 -0.850 1.673; C -1.461 -0.975 2.943; C -2.268 -0.376 1.974; C -3.740 -0.135 2.147; O -1.770 0.024 0.819; H 1.587 -1.151 4.117; H 1.253 -2.748 3.413; H 0.199 -2.114 4.718; H -1.926 -1.286 3.880; H -3.960 0.942 2.055; H -4.093 -0.490 3.126; H -4.304 -0.653 1.353"}}], "notes_on_the_results": {"doubts": ["In ωB97M-V, TaCl3(acac)⁻ is a mixture of spins (⟨S²⟩ is 0.78, against 0.00 for a pure singlet), and no energy is corrected for that.", "The singlet of TaCl4⁻ lies too close to its triplet to be sure of its spin."]}, "run_times": ["ωB97X-D3(BJ) relaxations of a neutral species, with its vibrations, and its single points in four functionals and with spin–orbit coupling, and its ions at that structure, its Hartree–Fock orbitals and its dipole in small fields, in PySCF, 2 runs (18 to 19 atoms): 2,045 to 2,099 s each on 16 vCPUs (AMD EPYC).", "search over the ions' shapes, conformers and spins, with the learned potential OrbMol-v2, 4 runs (5 to 19 atoms): 27 to 151 s each on 4 vCPUs (AMD EPYC).", "ωB97X-D3(BJ) relaxations of a cation, with its vibrations, and its single points in four functionals and with spin–orbit coupling, in PySCF, 2 runs (18 to 19 atoms): 1,504 to 4,005 s each on 16 vCPUs (AMD EPYC, Intel Xeon).", "ωB97X-D3(BJ) relaxations of an anion, with its vibrations, and its single points in four functionals and with spin–orbit coupling, in PySCF, 2 runs (18 to 19 atoms): 3,074 to 3,847 s each on 16 vCPUs (AMD EPYC).", "ωB97X-D3(BJ) relaxations of a neutral species, with its vibrations, and its single points in four functionals and with spin–orbit coupling, and its ions at that structure, its Hartree–Fock orbitals and its dipole in small fields, in PySCF (1 atoms): 20 s on 4 vCPUs (AMD EPYC).", "ωB97X-D3(BJ) relaxations of a cation, with its vibrations, and its single points in four functionals and with spin–orbit coupling, in PySCF (1 atoms): 14 s on 4 vCPUs (AMD EPYC).", "ωB97X-D3(BJ) relaxations of an anion, with its vibrations, and its single points in four functionals and with spin–orbit coupling, in PySCF (1 atoms): 13 s on 4 vCPUs (AMD EPYC).", "ωB97X-D3(BJ) relaxations of a neutral species, with its vibrations, and its single points in four functionals and with spin–orbit coupling, and its ions at that structure, its Hartree–Fock orbitals and its dipole in small fields, in PySCF, 2 runs (5 to 14 atoms): 653 to 790 s each on 8 vCPUs (AMD EPYC).", "ωB97X-D3(BJ) relaxations of a cation, with its vibrations, and its single points in four functionals and with spin–orbit coupling, in PySCF, 2 runs (5 to 14 atoms): 286 to 431 s each on 8 vCPUs (AMD EPYC).", "ωB97X-D3(BJ) relaxations of an anion, with its vibrations, and its single points in four functionals and with spin–orbit coupling, in PySCF, 2 runs (5 to 14 atoms): 517 to 1,325 s each on 8 vCPUs (AMD EPYC, Intel Xeon)."]}